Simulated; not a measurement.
{"formula": "Mg2Rh3Ir3B4", "space_group": "Pm", "property": "relaxed structure and formation energy", "method": {"name": "r²SCAN", "program": "our DFT code", "known_error": "On alloys and other crystals with few anions or none in our tests, it missed measured formation enthalpies by 0.05 eV per atom and volumes by 1.5% on average. Its competing phases and elements may have used one too. Put on one zero, their energies agreed within 0.13 meV per atom in nine of ten, but about one magnetic run in fifty ended in another state."}, "notes": ["A learned potential took the relaxation's first steps, and DFT finished it. No distortion of lower symmetry was looked for, except any that an order of spins or orbitals brings, so the crystal may be unstable against one.", "The values with spin–orbit coupling rest on a further run, with no atom moved. All the others leave it out. In our tests on six compounds, our DFT code and VASP differed by 0.01 eV per atom on average in the coupling's effect on the formation energy.", "The hull is built from a list of measured and predicted phases of these elements, in the same method. Most of those were relaxed by a learned potential and then loosely by DFT, which in a few left the potential's cell as it was.", "In our tests the cohesive energies of 22 transition metals missed by 0.4 eV per atom on average, and a compound carries its elements' errors in proportion.", "The states at the Fermi level are averaged over about 0.1 eV.", "A label such as Mg1 counts that element's sites, in the structure's order.", "The formation energy is relative to hcp Mg, fcc Rh, fcc Ir and α-rhombohedral B.", "Our list of phases has no other structure of this formula, so none was compared."], "structure": {"cell": {"a": 5.442, "b": 2.869, "c": 9.638, "beta": 90}, "sites": [["Mg", "1a", 0, 0, 0], ["Mg", "1a", 0.4779, 0, 0.4865], ["Rh", "1b", 0.1646, 0.5, 0.7654], ["Rh", "1b", 0.2937, 0.5, 0.2574], ["Rh", "1b", 0.7941, 0.5, 0.2219], ["Ir", "1b", 0.4892, 0.5, 0.9893], ["Ir", "1b", 0.6631, 0.5, 0.7126], ["Ir", "1b", 0.9934, 0.5, 0.4907], ["B", "1a", 0.0232, 0, 0.3261], ["B", "1a", 0.4438, 0, 0.8239], ["B", "1a", 0.5245, 0, 0.1541], ["B", "1a", 0.9414, 0, 0.6564]], "relaxed_in": "r²SCAN", "before_relaxation": {"source": "a guess, made by putting other elements into another crystal's structure, and relaxing or resizing it with learned potentials", "space_group": "Pm", "cell": {"a": 5.496, "b": 2.87, "c": 9.613, "beta": 90.07}, "sites": [["Mg", "1a", 0, 0, 0], ["Mg", "1a", 0.4839, 0, 0.4843], ["Rh", "1b", 0.1855, 0.5, 0.7562], ["Rh", "1b", 0.2672, 0.5, 0.2471], ["Rh", "1b", 0.7672, 0.5, 0.2294], ["Ir", "1b", 0.4882, 0.5, 0.988], ["Ir", "1b", 0.6827, 0.5, 0.7168], ["Ir", "1b", 0.9946, 0.5, 0.4886], ["B", "1a", 0.0085, 0, 0.3227], ["B", "1a", 0.4554, 0, 0.8216], ["B", "1a", 0.509, 0, 0.1543], ["B", "1a", 0.9544, 0, 0.6555]]}}, "values": {"formation_energy_eV_per_atom": -0.496, "energy_above_hull_meV_per_atom": 0, "cohesive_energy_eV_per_atom": 5.99, "band_gap_eV": 0.0, "states_at_fermi_level_per_eV_per_atom": 0.18, "unenhanced_sommerfeld_coefficient_mJ_per_K2_per_mol_of_atoms": 0.42, "density_g_per_cm3": 10.78, "volume_Å3_per_atom": 12.54, "magnetic_order": "none", "formation_energy_with_spin_orbit_eV_per_atom": -0.485, "band_gap_with_spin_orbit_eV": 0.0, "states_at_fermi_level_with_spin_orbit_per_eV_per_atom": 0.18, "dimensions_of_bonding": 3, "is_polar": true, "nearest_neighbours_Å": {"Ir–B": 2.14, "Rh–B": 2.15, "Mg–Ir": 2.8, "Mg–Rh": 2.81}, "neighbours": {"Mg1": "6 Rh (2 at 2.81, 2 at 2.82 and 2 at 3.28 Å), 2 Mg at 2.87 Å, 4 B at 2.95 to 3.22 Å and 4 Ir (2 at 3.03 and 2 at 3.13 Å) [1 more B at 3.33 Å]", "Mg2": "6 Ir (2 at 2.80, 2 at 3.00 and 2 at 3.15 Å), 6 Rh (2 at 2.82, 2 at 3.39 and 2 at 3.49 Å), 2 Mg at 2.87 Å and 6 B at 2.92 to 3.35 Å", "Rh1": "4 B (2 at 2.15 and 2 at 2.16 Å), 4 Ir at 2.76 to 2.81 Å, 2 Mg at 2.82 Å and 2 Rh at 2.87 Å", "Rh2 and Rh3": "4 B at 2.15 to 2.16 Å, 4 Rh at 2.74 to 2.87 Å, 2 Ir at 2.78 to 2.81 Å and 4 Mg (2 at 2.81 to 2.82 and 2 at 3.28 to 3.39 Å)", "Ir1 and Ir3": "4 B at 2.14 to 2.17 Å, 3 Rh at 2.78 to 2.81 Å, 3 Ir at 2.79 to 2.87 Å and 4 Mg at 3.00 to 3.15 Å", "Ir2": "4 B (2 at 2.15 and 2 at 2.16 Å), 2 Rh at 2.76 and 2.78 Å, 4 Ir (1 at 2.79, 1 at 2.83 and 2 at 2.87 Å) and 2 Mg at 2.80 Å", "B1": "2 Ir at 2.14 Å, 4 Rh (2 at 2.15 and 2 at 2.16 Å) and 2 Mg at 2.92 and 3.15 Å [BIr₂Rh₄ trigonal prism]", "B2 and B4": "4 Ir at 2.15 to 2.17 Å, 2 Rh at 2.15 to 2.16 Å and 1 Mg at 2.95 to 3.01 Å", "B3": "2 Ir at 2.15 Å, 4 Rh at 2.15 Å and 1 Mg at 2.98 Å [BIr₂Rh₄ trigonal prism]"}, "lowest_mixture_of_other_formulas": [{"formula": "Mg6Ir11B6", "space_group": "Pmmm", "share_of_atoms": 0.523, "formation_energy_eV_per_atom": -0.522, "structure_is_by_analogy": true}, {"formula": "Rh5B4", "space_group": "P6_3/mmc", "share_of_atoms": 0.204, "formation_energy_eV_per_atom": -0.413, "structure_is_from": "the Materials Project"}, {"formula": "Mg2Rh5B3", "space_group": "P4/mbm", "share_of_atoms": 0.151, "formation_energy_eV_per_atom": -0.557, "structure_is_by_analogy": true}, {"formula": "RhB", "space_group": "P6_3/mmc", "share_of_atoms": 0.121, "formation_energy_eV_per_atom": -0.435, "structure_is_from": "the Materials Project"}], "energy_above_that_mixture_meV_per_atom": -1}, "notes_on_the_results": {"notes": ["No lower state came from starting with parallel spins."]}, "run_times": {"relaxation_and_ground_state": ["The learned potential PET-MAD, first guess at the structure, which DFT may not use (12 atoms): 17 s on 4 vCPUs (AMD EPYC).", "Our DFT code, r²SCAN single point, 2 runs (12 atoms): 23 s (224 k-points, light settings) and 30 s (70 k-points, spin-polarised) on 4 vCPUs (AMD EPYC).", "Our DFT code, r²SCAN single point, 3 runs (12 atoms): from 15 s (224 k-points, spin-polarised, light settings) to 22 s (616 k-points) on 16 vCPUs (AMD EPYC), summing to 53 s.", "Our DFT code, r²SCAN relaxation (12 atoms, 240 k-points, 6 steps): 20 s on 16 vCPUs (AMD EPYC).", "Our DFT code, r²SCAN single point with band energies (12 atoms, 280 k-points, bands at 404 k-points): 24 s on 16 vCPUs (AMD EPYC).", "Our DFT code, r²SCAN single point with density of states (12 atoms, 150 k-points, 1,200-point k-mesh for the density of states): 17 s on 16 vCPUs (AMD EPYC).", "Our DFT code, r²SCAN+SOC single point with density of states (12 atoms, 150 k-points, 1,200-point k-mesh for the density of states): 79 s on 16 vCPUs (AMD EPYC).", "Together these used 56 vCPU-minutes."]}}